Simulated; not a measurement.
{"formula": "V3S4", "space_group": "C2/m", "property": "core-level shift in X-ray photoemission", "of": {"line": "V 2p", "reference": "vanadium, in space group 229"}, "method": {"name": "r²SCAN without spin–orbit coupling, with a core electron lifted to the Fermi level on one atom in a supercell of 56 atoms, and the valence electrons relaxed (ΔSCF). Our own script subtracts the reference crystal's result", "program": "VASP 6.6.1", "known_error": "Our only tests on magnets were ten lines of Fe, Co, Ni, NiO, Co₃Sn₂S₂, CuBi₂O₄ and VN (to which r²SCAN gives moments), of which divalent Cu's lay 1.5 eV below the measured one, and the others from 0.7 below to 0.4 above, while in ionic oxides without moments most lines were about 1 eV too high."}, "notes": ["The sites of V are numbered as the structure lists them, and a value without a site is the mean over its atoms.", "A positive shift is a higher binding energy than the reference's. The initial-state part is from the level's depth in the ground state, and the screening part is positive where the hole is screened less well than in the reference. Satellites, vibrations and surfaces are left out.", "The level's depth is from the crystal's own cell, and the screening part from two runs of the supercell with the same settings, with the hole and without. There the hole's atom is a species of its own, and the others may have softer PAW files.", "The reference was calculated at its measured structure.", "The remaining notes are on the crystal's structure and ground state.", "r²SCAN can give a metal moments that are too large, or that the real one lacks, and can choose the wrong order.", "r²SCAN's large moments on V made several metals' volumes over 5% too large in our tests."], "caution": "The crystal's structure or ground state is in some doubt; see the notes after the results.", "structure": {"cell": {"a": 12.696, "b": 3.401, "c": 6.013, "beta": 116.42}, "sites": [["V", "2a", 0, 0, 0], ["V", "4i", 0.2596, 0, 0.2921], ["S", "4i", 0.1165, 0, 0.4458], ["S", "4i", 0.3645, 0, 0.0233]], "relaxed_in": "r²SCAN", "starting_structure": "a measured one from the Crystallography Open Database"}, "values": {"binding_energy_from_the_fermi_level_eV": 512.35, "binding_energy_shift_eV": 0.25, "initial_state_part_eV": 0.34, "screening_part_eV": -0.09, "binding_energy_from_the_fermi_level_by_site_eV": {"V1": 512.32, "V2": 512.36}, "binding_energy_shift_by_site_eV": {"V1": 0.22, "V2": 0.26}, "initial_state_part_by_site_eV": {"V1": 0.35, "V2": 0.34}, "screening_part_by_site_eV": {"V1": -0.13, "V2": -0.08}, "counted_from": "the Fermi level", "reference_counted_from": "the Fermi level"}, "ground_state": {"method": "r²SCAN", "program": "our DFT code", "energy_above_hull_meV_per_atom": 0, "magnetic_order": "antiferromagnetic"}, "notes_on_the_results": {"notes": ["The spins were started in the crystal's antiferromagnetic order. The reference, vanadium, is calculated with no moments allowed, so any shift includes what the moments themselves do. The calculated moment on V, if it is real, would split the line into a multiplet. That is left out, since the level is averaged over both spins, so a spectrum's tallest peak may lie elsewhere. The hole changes its atom's valence moment from 1.8 to 2.9 μB at V1 and from 1.7 to 2.7 μB at V2. A real line then has satellites, and this is the energy of its best screened part.", "The remaining notes are on the crystal's structure and ground state.", "Its volume ends 6% larger than in the measured structure from which it began, which is beyond the usual error.", "In its magnetic order, a distortion strains the crystal by up to 1.0% and shifts atoms by up to 0.02 Å, which is averaged out in the structure that is given.", "The ground state's bands, in r²SCAN, touch or overlap only slightly, and that functional can close a real gap."]}, "run_times": {"this_property": ["VASP, r²SCAN ground state with its core levels, 2 runs: 14 s (1 atom, 25×25×25 k-mesh) and 32 min (14 atoms, 432 k-points, spin-polarised) on 16 vCPUs.", "VASP, r²SCAN ΔSCF core-level binding energy from a ground state and a core-hole run, 3 runs: from 2.9 min (27 atoms, 4×4×4 k-mesh) to 3.5 h (56 atoms, 36 k-points, spin-polarised) on 16 vCPUs (AMD EPYC), summing to 5.7 h.", "Together these used 100 vCPU-hours.", "Its runs, timed or not, include those on its reference."]}}